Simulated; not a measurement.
{"formula": "Fe(SeO3)F", "space_group": "P2_1/c", "property": "orbital make-up of the electronic states", "method": {"name": "r²SCAN+U (U = 2.5 eV on Fe), with Löwdin's projections of the states", "program": "our DFT code", "known_error": "In our tests on eleven compounds of Cr to Ni, VASP's U, which acts on other orbitals than our DFT code's, gave the d states 1 to 9 points more of the valence edge, in one made the lowest empty state another band's, and moved the d states' centre up by up to 0.4 eV and the anion's p down by up to 0.6 in the five where those were compared, while another choice of orbitals often changes a share by 10 to 60% of itself."}, "notes": ["Our DFT code projects the states on free atoms' orbitals, made orthogonal by Löwdin's method, and our own script averages over energy, so counts and shares are approximate.", "A shell's centre is the mean energy of the middle 80% of its filled states, over all its element's atoms, and its marks are the means around their 10% and 90% points. Its count includes its share of the bonds, so a formally empty shell has one too.", "What a shell has below the lowest energy that is counted, as in the 2s bands of N, O and F, is left out, so its count can be short.", "Energies are from the valence-band top, and states are counted down to −12 eV. A shell may have gaps between its marks, so its centre is a mean and needn't be a level. Weight in a distant band can pull a mark far out, and the centre too.", "The U lowers the filled states of the shell that it acts on and raises the empty ones, so these figures depend on its size.", "The shares of the highest filled and the lowest empty state are means over any states that are degenerate with them. Those within 0.3 eV can differ, since a flatter band nearby can outweigh that state.", "The rest of the states lies in shells that aren't named, such as most elements' outer s, or in no orbital, as between the atoms. Most metals' empty p shells aren't projected on, so their neighbours' counts and shares take in part of that weight.", "These states are calculated without spin–orbit coupling, which would split Se 4p.", "The remaining notes are on the crystal's structure and ground state.", "In our tests on oxides, the gap in r²SCAN with a U missed measured ones by 0.5 eV on average, and was about as often too wide as too narrow.", "r²SCAN+U can choose the wrong magnetic order, or give one to a crystal that really has none."], "structure": {"cell": {"a": 5.009, "b": 5.191, "c": 12.386, "beta": 105.5}, "sites": [["Fe", "4e", 0.1179, 0.2456, 0.0727], ["Se", "4e", 0.3184, 0.1437, 0.335], ["O", "4e", 0.0897, 0.0774, 0.21], ["O", "4e", 0.1127, 0.0612, 0.4243], ["O", "4e", 0.4823, 0.1255, 0.6522], ["F", "4e", 0.2371, 0.5644, 0.5075]], "relaxed_in": "r²SCAN+U (U = 2.5 eV on Fe)", "starting_structure": "a measured one from the Crystallography Open Database"}, "values": {"filled_shells": {"Fe 3d": {"electrons_per_atom": 5.6, "centre_eV": -5.68, "lower_mark_eV": -7.1, "upper_mark_eV": -1.8}, "Se 4p": {"electrons_per_atom": 2.0, "centre_eV": -4.62, "lower_mark_eV": -6.9, "upper_mark_eV": -0.9}, "O 2p": {"electrons_per_atom": 5.0, "centre_eV": -2.65, "lower_mark_eV": -6.7, "upper_mark_eV": -0.5}, "F 2p": {"electrons_per_atom": 5.7, "centre_eV": -3.3, "lower_mark_eV": -5.6, "upper_mark_eV": -1.7}}, "shares_within_0.3_eV_of_the_valence_band_top_percent": {"O 2p": 72, "Se 4p": 8, "Fe 3d": 8, "F 2p": 4, "the rest": 9}, "shares_within_0.3_eV_of_the_conduction_band_bottom_percent": {"Fe 3d": 89, "O 2p": 6, "Se 4p": 2, "F 2p": 2, "the rest": 1}, "shares_of_the_highest_filled_state_percent": {"O 2p": 68, "Se 4p": 10, "Fe 3d": 8, "F 2p": 4, "the rest": 10}, "shares_of_the_lowest_empty_state_percent": {"Fe 3d": 90, "O 2p": 4, "Se 4p": 3, "F 2p": 1, "the rest": 2}}, "ground_state": {"method": "r²SCAN+U", "program": "our DFT code", "energy_above_hull_meV_per_atom": 0, "magnetic_order": "antiferromagnetic"}, "run_times": {"this_property": ["Our DFT code, r²SCAN+U single point with density of states (48 atoms, 45 k-points, 330-point k-mesh for the density of states, spin-polarised): 4.6 min on 16 vCPUs (AMD EPYC)."]}}